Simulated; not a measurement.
{"formula": "EuVO4", "space_group": "I4_1/a", "property": "Bader charges", "method": {"name": "r²SCAN, with Bader's analysis of the density", "program": "our DFT code", "known_error": "In our tests on over 100 crystals, our DFT code's and VASP's mean charges of an element differed by 0.01 e in the median, and by about 0.3 e at most, in perchlorates, where our DFT code's match a calculation with all the electrons."}, "notes": ["A Bader charge is not an oxidation state: in a salt it's usually smaller, and in an alloy it also counts how the atoms share the space.", "Our own script averages the atoms' charges, and gives any maximum of the density on a bond between two like atoms of a non-metal or metalloid to those atoms.", "The remaining notes are on the crystal's structure and ground state.", "A real form can lie above another if it is made at high pressure or temperature. DFT can also misrank two forms, as r²SCAN puts rutile above anatase, and hcp Co above bcc.", "r²SCAN puts Eu's filled 4f levels too high, which narrows the gap of a compound of divalent Eu or closes it, and its volume can be 5% too small. It also binds trivalent Eu too weakly, by about 0.6 eV for each Eu atom beyond its usual error, in our test against measurement.", "Beside the open 4f shell of trivalent Ce, Eu or Yb, the gap in r²SCAN usually opens at the 4f levels, and was 4 to 8 times too narrow in our tests on five oxides.", "r²SCAN can choose the wrong magnetic order, or give one to a crystal that really has none."], "caution": "The crystal's structure or ground state is in some doubt; see the notes after the results.", "values": {"mean_charges_e": {"Eu": 2.2, "V": 2.3, "O": -1.12}, "mean_basin_volumes_Å3": {"Eu": 14.4, "V": 7.0, "O": 13.1}}, "structure": {"origin_choice": 2, "cell": {"a": 5.094, "c": 11.4}, "sites": [["Eu", "4a", 0, 0.25, 0.125], ["V", "4b", 0, 0.25, 0.625], ["O", "16f", 0.1404, 0.0007, 0.7054]], "relaxed_in": "r²SCAN", "starting_structure": "a calculated one from the Materials Project"}, "ground_state": {"method": "r²SCAN", "program": "our DFT code", "energy_above_hull_meV_per_atom": 12, "magnetic_order": "ferromagnetic", "kind_of_order_is_decided_in_this_method": false}, "notes_on_the_results": {"notes": ["The remaining notes are on the crystal's structure and ground state.", "The crystal lies 12 meV per atom above another structure of this formula, one from the Materials Project in space group I4_1/amd.", "Its Eu has a moment of about 6 μB, which marks it as trivalent, or nearly so. The real trivalent ion has no moment in its ground state, since its orbital moment, which is left out here, cancels its spin. r²SCAN also puts its one empty majority-spin 4f level at or just above the Fermi level, which closes any real gap or makes it far too narrow.", "The magnetic order is undecided, since the lowest states are too close to rank with confidence.", "The gap depends on the order: in r²SCAN and on the same k-points, another state, with opposed spins and no net moment, has a gap that is 0.08 eV wider."]}, "run_times": {"this_property": ["Our DFT code, r²SCAN single point with Bader charges (12 atoms, 256 k-points, spin-polarised): 78 s on 4 vCPUs (AMD EPYC)."]}}